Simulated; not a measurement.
{"formula": "Sc2Ru5ZnSi2", "space_group": "P4/mbm", "property": "Bader charges", "method": {"name": "r²SCAN, with Bader's analysis of the density", "program": "our DFT code", "known_error": "In our tests on over 100 crystals, our DFT code's and VASP's mean charges of an element differed by 0.01 e in the median, and by about 0.3 e at most, in perchlorates, where our DFT code's match a calculation with all the electrons."}, "notes": ["Sites are numbered by element in the order of the structure's list, and are given only where an element's atoms differ by 0.05 e or more.", "A Bader charge is not an oxidation state: in a salt it's usually smaller, and in an alloy it also counts how the atoms share the space.", "Our own script averages the atoms' charges, and gives any maximum of the density on a bond between two like atoms of a non-metal or metalloid to those atoms.", "Electrons between the atoms, as in an electride, count as an atom's unless the density has a maximum there."], "caution": "The crystal's structure or ground state is in some doubt; see the notes after the results.", "values": {"mean_charges_e": {"Sc": 1.63, "Ru": -0.94, "Zn": 0.17, "Si": 0.62}, "charges_of_unlike_sites_e": {"Ru1": -1.07, "Ru2": -0.9}, "mean_basin_volumes_Å3": {"Sc": 10.3, "Ru": 19.0, "Zn": 12.0, "Si": 10.2}}, "structure": {"cell": {"a": 9.578, "c": 3.219}, "sites": [["Sc", "4g", 0.1702, 0.6702, 0], ["Ru", "2c", 0, 0.5, 0.5], ["Ru", "8j", 0.0681, 0.2029, 0.5], ["Zn", "2a", 0, 0, 0], ["Si", "4g", 0.3689, 0.8689, 0]], "relaxed_in": "r²SCAN", "starting_structure": "a calculated one from the Alexandria database"}, "ground_state": {"method": "r²SCAN", "program": "our DFT code", "energy_above_hull_meV_per_atom": 28, "magnetic_order": "ferromagnetic", "kind_of_order_is_decided_in_this_method": false}, "notes_on_the_results": {"notes": ["The remaining notes are on the crystal's structure and ground state.", "The magnetic order is undecided, since the lowest states are too close to rank with confidence. DFT often gives a metal weak moments that the real one lacks, so this one's may not be real.", "The ground state leaves out spin–orbit coupling, which is strong on Ru, and can change or remove the moments, and with them the order and any gap."]}, "run_times": {"this_property": ["Our DFT code, r²SCAN single point with Bader charges (20 atoms, 288 k-points, spin-polarised): 1.9 min on 16 vCPUs (Intel Xeon)."]}}